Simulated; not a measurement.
{"material": "amorphous SiO₂/largely crystalline HfO₂ with an oxide layer of 50% Al and 50% Sn", "family": "dipole layers between amorphous silica and largely crystalline hafnia", "design": {"dopant": "Al", "codopant": "Sn", "share": 50}, "added_cations_1e14_per_cm2": {"Al": 3.63, "Sn": 3.63}, "method": "Learned potentials made this structure. NEP89 quenched the two films, and PET-MAD relaxed them, and then, with every mass set to 25 u, melted the middle of the stack at 5000 K, held it at 3200 K for 4.5 ps, cooled it to 1400 K in 9 ps and then to 100 K, and relaxed it. r²SCAN at 500 eV (PAW, Γ point, dipole correction) then relaxed it for up to 12 steps, towards 0.12 eV/Å. Atoms tagged 0 stayed where the potentials put them, and those tagged 2 moved as one body. The undoped stacks' and crystalline oxides' values were calculated beforehand in the DFT code, with the same PAW files. A threshold shift is the vacuum step of a blank, which is the same stack with a layer of HfO₂, less this stack's.", "check_against_measurements": "This method missed its check: for six elements, differences between mean shifts were 0.32 V off, where 0.25 was allowed and predicting no change gives 0.44. That supports a large change's direction, and not its size. The other quantities are unchecked. Measured with Al alone, in other stacks: +40 mV for each 10¹⁴/cm² (Suarez-Segovia et al., IEEE Electron Device Letters), and +0.12 V for 0.56 nm of its oxide (Zheng et al., IEEE Transactions on Electron Devices, 2022). No measured shift was compared for Sn.", "limits": "There is no silicon channel, gate metal or fixed charge, and the layer was put at the interface by hand. The potentials have no explicit long-range electrostatics. PET-MAD's energies favour large dipoles more than r²SCAN's do, so it probably exaggerates differences between layers. The slab's free faces can set its gap. The melt's height is fixed by an assumed volume for each oxide, which the added thickness mostly repeats.", "note": "This is one small glass. Its step scatters from glass to glass by 0.6 to 1.2 V, depending on the layer, so only the mean of many is a prediction. A state's shares are as the DFT code divides it among the atoms, and another division would give other shares.", "zero_of_the_shifts": "The blank only adds HfO₂ to HfO₂, which should shift nothing, yet its vacuum step lies 0.26 ± 0.05 V from that of the stack with no layer, for an unknown cause. So the zero of these shifts is unsure by about that much, and those from the blank were mostly more negative than the measured ones.", "threshold_shift_of_all_cells_V": {"mean": 0.034, "standard_error": 0.079, "cells": 118, "mean_from_the_stack_with_no_layer": 0.298}, "r2SCAN": {"vacuum_step_hafnia_less_silica_eV": -1.107, "slab_gap_eV": 3.23, "highest_filled_state_shares": {"Si": 0.0, "O": 0.96, "Hf": 0.04, "Sn": 0.0, "Al": 0.0}, "lowest_empty_state_shares": {"Si": 0.05, "O": 0.55, "Hf": 0.03, "Sn": 0.34, "Al": 0.02}, "threshold_shift_V": -0.498, "largest_force_left_eV_per_angstrom": 0.269, "dopants": {"Al": {"effective_coordination_number": 4.21, "oxygen_bond_angstrom": 1.806, "share_of_its_oxygens_on_Si": 0.41, "share_of_its_oxygens_on_Hf": 0.65}, "Sn": {"effective_coordination_number": 5.09, "oxygen_bond_angstrom": 2.028, "share_of_its_oxygens_on_Si": 0.39, "share_of_its_oxygens_on_Hf": 0.61}}, "Si_O_Si_bridges": 41, "oxygens_on_one_Si": 14, "O_O_bonds": 0}, "structure_from_the_learned_potentials": {"cell_angstrom": [10.5, 10.5, 29.0], "elements": "Si Si O O Si O O Si O Si Si Si O O O O Si Si O O O O Si O O O O O Si O Si O O O O O Si O Si O Si O O O O O O O O O Si O Si Si Si Si O Si O O O O O Si Si O O O O O O Si O Hf O Hf O O O O O O O O O Hf O Hf Hf O O O O O O Hf Hf O Hf Hf O O O O O O Hf Hf O Hf Hf Hf O O Hf O Hf O O Hf O Hf O O Hf Hf O Hf O O O O O O Hf O O O O Hf O Hf O O Sn O O O O O O O Al O Sn Al O Sn O O O Sn O O Al Al", "tags": "0110000100011010001011010101101001010110101110000001011100011110110101012221211111212112122112121111211222211121222122222222121122211122112211111111111111111111111111", "positions_angstrom": [[4.136, 7.156, 6.359], [6.92, 9.945, 11.506], [7.696, 3.428, 11.331], [8.192, 3.64, 8.677], [0.783, 10.255, 6.011], [3.46, 0.611, 9.043], [5.888, 6.121, 8.578], [2.612, 4.821, 12.637], [10.328, 5.417, 7.956], [1.398, 2.364, 6.504], [1.23, 7.497, 5.93], [4.16, 8.813, 11.458], [7.565, 8.637, 10.755], [1.045, 3.868, 6.08], [2.747, 2.591, 10.215], [9.166, 0.664, 8.876], [3.33, 0.616, 7.436], [4.938, 7.411, 8.974], [4.046, 8.455, 12.986], [4.761, 0.127, 6.896], [6.253, 2.085, 13.162], [9.547, 5.448, 15.056], [5.347, 4.935, 7.556], [2.795, 9.666, 10.972], [4.253, 4.158, 8.465], [5.327, 9.89, 11.298], [7.31, 9.97, 7.112], [1.098, 6.446, 10.067], [9.125, 8.225, 10.732], [4.71, 5.647, 6.24], [8.796, 3.668, 10.178], [0.608, 2.029, 7.886], [0.932, 1.259, 5.376], [1.054, 0.531, 9.926], [3.703, 7.352, 7.918], [3.53, 4.753, 11.244], [5.804, 9.42, 7.18], [5.279, 2.843, 10.695], [10.057, 4.176, 15.901], [8.168, 1.87, 6.73], [10.466, 1.492, 9.253], [9.794, 10.191, 6.607], [7.409, 9.882, 13.022], [7.2, 0.953, 10.947], [2.444, 3.502, 19.129], [0.265, 6.257, 5.487], [1.03, 7.616, 7.56], [5.348, 8.243, 6.112], [2.071, 10.156, 7.029], [5.714, 8.797, 8.684], [7.937, 3.423, 7.104], [10.031, 2.621, 10.304], [8.584, 0.428, 7.354], [2.574, 0.954, 10.373], [3.981, 3.647, 10.096], [0.106, 5.886, 11.264], [6.418, 3.913, 6.927], [10.377, 4.962, 6.394], [2.784, 7.264, 5.502], [4.394, 7.521, 10.492], [9.843, 9.6, 11.172], [9.432, 5.081, 10.529], [5.363, 0.612, 15.336], [0.256, 6.779, 8.724], [6.548, 2.314, 11.564], [9.747, 7.158, 11.827], [2.973, 2.084, 6.806], [9.497, 7.687, 9.241], [0.846, 8.879, 5.16], [1.012, 5.028, 12.251], [8.918, 4.305, 6.149], [6.42, 1.724, 14.753], [3.613, 0.349, 23.776], [10.233, 7.347, 22.313], [6.099, 2.098, 22.012], [8.425, 5.52, 19.64], [6.096, 5.597, 22.02], [4.417, 7.402, 20.137], [5.306, 2.108, 18.209], [7.586, 0.36, 20.058], [4.695, 3.85, 20.201], [9.998, 9.131, 18.372], [0.848, 9.096, 22.02], [10.074, 4.014, 20.053], [0.845, 5.598, 22.026], [3.756, 10.322, 16.22], [0.035, 2.142, 18.408], [2.32, 2.098, 23.404], [6.307, 0.289, 18.551], [8.861, 3.846, 23.781], [8.822, 2.103, 21.817], [9.352, 6.255, 17.945], [10.1, 0.309, 20.21], [3.575, 2.104, 21.82], [7.252, 9.09, 18.175], [10.232, 3.847, 22.31], [3.69, 2.066, 19.586], [1.605, 5.793, 19.091], [0.766, 9.382, 15.318], [8.925, 2.026, 19.711], [6.098, 9.096, 22.017], [2.786, 0.836, 17.614], [7.9, 1.483, 17.784], [3.573, 9.095, 21.824], [3.611, 3.847, 23.779], [8.819, 5.596, 21.824], [2.319, 5.596, 23.409], [3.564, 9.228, 19.698], [6.943, 5.337, 18.102], [8.572, 8.979, 19.751], [2.318, 9.096, 23.408], [0.897, 0.238, 18.561], [8.861, 0.35, 23.771], [8.86, 7.347, 23.783], [7.568, 9.096, 23.405], [9.929, 7.298, 20.216], [10.236, 0.348, 22.304], [6.42, 3.846, 23.83], [3.57, 5.596, 21.823], [7.57, 2.098, 23.401], [3.61, 7.346, 23.778], [4.986, 0.348, 22.306], [6.422, 0.349, 23.83], [1.17, 3.846, 23.836], [3.566, 5.452, 19.572], [7.568, 5.596, 23.408], [8.777, 3.433, 16.65], [6.799, 3.42, 17.567], [1.173, 0.348, 23.831], [1.17, 7.349, 23.84], [6.42, 7.348, 23.833], [2.861, 8.605, 15.576], [4.911, 0.288, 20.12], [2.344, 0.466, 20.022], [4.982, 3.847, 22.305], [8.822, 9.093, 21.822], [1.337, 8.46, 13.493], [4.447, 6.071, 17.951], [0.848, 2.099, 22.017], [4.982, 7.345, 22.307], [2.989, 6.024, 13.623], [6.118, 7.22, 18.012], [7.314, 7.226, 19.798], [1.976, 8.762, 18.616], [1.013, 9.825, 12.09], [10.461, 0.368, 16.494], [2.646, 3.429, 13.484], [2.244, 0.486, 14.928], [7.035, 7.243, 16.253], [7.626, 3.539, 19.544], [1.989, 1.094, 12.125], [0.44, 7.648, 16.386], [2.908, 7.694, 14.007], [10.412, 0.274, 13.675], [0.551, 7.332, 18.429], [8.685, 10.242, 14.069], [0.687, 4.422, 16.991], [1.422, 1.974, 13.918], [9.258, 8.813, 14.915], [8.017, 1.11, 15.048], [10.442, 2.809, 14.996], [8.965, 7.09, 16.01], [4.736, 9.36, 17.893], [6.288, 3.034, 15.67], [0.818, 3.959, 18.682], [9.197, 1.65, 16.44]]}, "structure_after_r2SCAN": {"cell_angstrom": [10.5, 10.5, 29.0], "elements": "Si Si O O Si O O Si O Si Si Si O O O O Si Si O O O O Si O O O O O Si O Si O O O O O Si O Si O Si O O O O O O O O O Si O Si Si Si Si O Si O O O O O Si Si O O O O O O Si O Hf O Hf O O O O O O O O O Hf O Hf Hf O O O O O O Hf Hf O Hf Hf O O O O O O Hf Hf O Hf Hf Hf O O Hf O Hf O O Hf O Hf O O Hf Hf O Hf O O O O O O Hf O O O O Hf O Hf O O Sn O O O O O O O Al O Sn Al O Sn O O O Sn O O Al Al", "tags": "0110000100011010001011010101101001010110101110000001011100011110110101012221211111212112122112121111211222211121222122222222121122211122112211111111111111111111111111", "positions_angstrom": [[4.136, 7.156, 6.359], [6.895, 9.984, 11.402], [7.624, 3.44, 11.261], [8.192, 3.64, 8.677], [0.783, 10.255, 6.011], [3.46, 0.611, 9.043], [5.888, 6.121, 8.578], [2.65, 4.88, 12.566], [10.328, 5.417, 7.956], [1.398, 2.364, 6.504], [1.23, 7.497, 5.93], [4.24, 8.619, 11.477], [7.607, 8.699, 10.681], [1.045, 3.868, 6.08], [2.62, 2.826, 10.014], [9.166, 0.664, 8.876], [3.33, 0.616, 7.436], [4.938, 7.411, 8.974], [4.297, 8.312, 13.028], [4.761, 0.127, 6.896], [6.256, 2.063, 13.032], [9.834, 5.595, 14.702], [5.347, 4.935, 7.556], [2.782, 9.025, 10.855], [4.253, 4.158, 8.465], [5.298, 9.826, 11.293], [7.31, 9.97, 7.112], [1.087, 6.434, 10.064], [9.154, 8.258, 10.715], [4.71, 5.647, 6.24], [8.779, 3.686, 10.177], [0.608, 2.029, 7.886], [0.932, 1.259, 5.376], [1.094, 0.612, 9.938], [3.703, 7.352, 7.918], [3.535, 4.893, 11.164], [5.804, 9.42, 7.18], [5.147, 2.85, 10.674], [10.386, 4.358, 15.573], [8.168, 1.87, 6.73], [10.444, 1.512, 9.251], [9.794, 10.191, 6.607], [7.547, 10.039, 12.863], [7.06, 0.976, 10.74], [2.852, 3.659, 18.746], [0.265, 6.257, 5.487], [1.03, 7.616, 7.56], [5.348, 8.243, 6.112], [2.071, 10.156, 7.029], [5.714, 8.797, 8.684], [7.937, 3.423, 7.104], [10.007, 2.623, 10.319], [8.584, 0.428, 7.354], [2.586, 1.239, 10.247], [3.95, 3.772, 10.056], [0.101, 5.902, 11.275], [6.418, 3.913, 6.927], [10.377, 4.962, 6.394], [2.784, 7.264, 5.502], [4.65, 7.353, 10.539], [9.943, 9.592, 11.16], [9.423, 5.081, 10.563], [5.836, 0.685, 15.326], [0.256, 6.779, 8.724], [6.478, 2.32, 11.445], [9.738, 7.176, 11.82], [2.973, 2.084, 6.806], [9.508, 7.697, 9.227], [0.846, 8.879, 5.16], [1.038, 5.047, 12.238], [8.918, 4.305, 6.149], [6.731, 1.831, 14.572], [4.049, 0.518, 23.392], [10.669, 7.516, 21.929], [6.535, 2.266, 21.629], [8.806, 5.701, 19.311], [6.533, 5.766, 21.636], [4.864, 7.562, 19.741], [5.705, 2.282, 17.887], [7.981, 0.528, 19.643], [5.11, 4.029, 19.813], [10.406, 9.307, 17.957], [1.284, 9.264, 21.636], [10.484, 4.196, 19.675], [1.281, 5.767, 21.642], [4.102, 10.384, 15.937], [0.465, 2.322, 18.072], [2.756, 2.267, 23.021], [6.702, 0.442, 18.123], [9.297, 4.015, 23.397], [9.258, 2.272, 21.433], [9.693, 6.42, 17.602], [10.492, 0.468, 19.833], [4.011, 2.273, 21.437], [7.659, 9.243, 17.784], [10.668, 4.016, 21.926], [4.108, 2.238, 19.231], [1.991, 5.941, 18.704], [1.038, 9.502, 15.118], [9.321, 2.2, 19.329], [6.534, 9.265, 21.634], [3.205, 0.963, 17.286], [8.29, 1.666, 17.413], [4.009, 9.264, 21.44], [4.047, 4.016, 23.395], [9.255, 5.765, 21.44], [2.755, 5.765, 23.026], [3.958, 9.388, 19.344], [7.282, 5.527, 17.838], [8.975, 9.162, 19.362], [2.755, 9.264, 23.024], [1.293, 0.417, 18.238], [9.298, 0.519, 23.387], [9.296, 7.516, 23.399], [8.004, 9.264, 23.022], [10.353, 7.478, 19.834], [10.672, 0.516, 21.92], [6.856, 4.015, 23.447], [4.006, 5.765, 21.439], [8.006, 2.267, 23.017], [4.046, 7.515, 23.394], [5.422, 0.517, 21.922], [6.858, 0.518, 23.447], [1.606, 4.014, 23.453], [3.952, 5.609, 19.193], [8.004, 5.765, 23.024], [9.126, 3.657, 16.377], [7.151, 3.625, 17.276], [1.609, 0.517, 23.447], [1.606, 7.518, 23.456], [6.856, 7.516, 23.449], [3.073, 8.688, 15.473], [5.319, 0.438, 19.724], [2.742, 0.634, 19.678], [5.418, 4.016, 21.922], [9.258, 9.262, 21.439], [1.538, 8.502, 13.376], [4.796, 6.225, 17.567], [1.284, 2.268, 21.634], [5.419, 7.514, 21.923], [3.018, 5.994, 13.635], [6.459, 7.395, 17.713], [7.73, 7.431, 19.467], [2.346, 8.912, 18.3], [1.249, 9.737, 11.844], [10.815, 0.605, 16.143], [2.816, 3.406, 13.23], [2.596, 0.53, 14.633], [7.327, 7.361, 15.917], [8.029, 3.707, 19.218], [2.493, 0.959, 11.88], [0.746, 7.701, 16.023], [3.047, 7.669, 13.994], [10.726, 0.418, 13.346], [0.93, 7.473, 18.055], [8.951, 10.381, 13.751], [1.064, 4.596, 16.608], [1.649, 1.95, 13.684], [9.53, 9.001, 14.664], [8.361, 1.308, 14.696], [10.705, 2.932, 14.713], [9.249, 7.219, 15.685], [5.119, 9.44, 17.555], [6.64, 3.201, 15.387], [1.222, 4.131, 18.305], [9.552, 1.88, 16.056]]}, "run_times": ["melt and quench of 2 cells with the learned potential PET-MAD, 64 runs (166 atoms): 2,218 to 4,771 s each on 4 vCPUs (AMD EPYC, Intel Xeon).", "r²SCAN relaxation, 128 runs (166 atoms): 93 to 1,556 s each on 16 vCPUs (AMD EPYC, Intel Xeon).", "HSE06 single point, 4 runs (166 atoms): 420 to 564 s each on 16 vCPUs (AMD EPYC)."]}